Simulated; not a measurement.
{"material": "amorphous SiO₂/largely crystalline HfO₂ with an oxide layer of 75% Li and 25% Ca", "family": "dipole layers between amorphous silica and largely crystalline hafnia", "design": {"dopant": "Li", "codopant": "Ca", "share": 25}, "added_cations_1e14_per_cm2": {"Ca": 1.81, "Li": 5.44}, "method": "Learned potentials made this structure. NEP89 quenched the two films, and PET-MAD relaxed them, and then, with every mass set to 25 u, melted the middle of the stack at 5000 K, held it at 3200 K for 4.5 ps, cooled it to 1400 K in 9 ps and then to 100 K, and relaxed it. r²SCAN at 500 eV (PAW, Γ point, dipole correction) then relaxed it for up to 12 steps, towards 0.12 eV/Å. Atoms tagged 0 stayed where the potentials put them, and those tagged 2 moved as one body. The undoped stacks' and crystalline oxides' values were calculated beforehand in the DFT code, with the same PAW files. A threshold shift is the vacuum step of a blank, which is the same stack with a layer of HfO₂, less this stack's.", "check_against_measurements": "This method missed its check: for six elements, differences between mean shifts were 0.32 V off, where 0.25 was allowed and predicting no change gives 0.44. That supports a large change's direction, and not its size. The other quantities are unchecked. No measured shift was compared for Ca. No measured shift was compared for Li.", "limits": "There is no silicon channel, gate metal or fixed charge, and the layer was put at the interface by hand. The potentials have no explicit long-range electrostatics. PET-MAD's energies favour large dipoles more than r²SCAN's do, so it probably exaggerates differences between layers. The slab's free faces can set its gap. The melt's height is fixed by an assumed volume for each oxide, which the added thickness mostly repeats.", "note": "This is one small glass. Its step scatters from glass to glass by 0.6 to 1.2 V, depending on the layer, so only the mean of many is a prediction. A state's shares are as the DFT code divides it among the atoms, and another division would give other shares.", "zero_of_the_shifts": "The blank only adds HfO₂ to HfO₂, which should shift nothing, yet its vacuum step lies 0.26 ± 0.05 V from that of the stack with no layer, for an unknown cause. So the zero of these shifts is unsure by about that much, and those from the blank were mostly more negative than the measured ones.", "threshold_shift_of_all_cells_V": {"mean": -0.872, "standard_error": 0.086, "cells": 127, "mean_from_the_stack_with_no_layer": -0.613}, "r2SCAN": {"vacuum_step_hafnia_less_silica_eV": -1.524, "slab_gap_eV": 3.659, "highest_filled_state_shares": {"Si": 0.05, "O": 0.93, "Hf": 0.0, "Li": 0.02, "Ca": 0.0}, "lowest_empty_state_shares": {"Si": 0.0, "O": 0.39, "Hf": 0.61, "Li": 0.0, "Ca": 0.0}, "threshold_shift_V": -0.328, "largest_force_left_eV_per_angstrom": 0.114, "dopants": {"Ca": {"effective_coordination_number": 4.35, "oxygen_bond_angstrom": 2.319, "share_of_its_oxygens_on_Si": 0.38, "share_of_its_oxygens_on_Hf": 0.75}, "Li": {"effective_coordination_number": 3.28, "oxygen_bond_angstrom": 1.959, "share_of_its_oxygens_on_Si": 0.85, "share_of_its_oxygens_on_Hf": 0.25}}, "Si_O_Si_bridges": 44, "oxygens_on_one_Si": 8, "O_O_bonds": 0}, "structure_from_the_learned_potentials": {"cell_angstrom": [10.5, 10.5, 28.0], "elements": "Si Si Si O O O O O Si O O O O O O O O O Si O Si O O O Si O O O O O Si O Si O O Si Si O Si Si Si O O O Si O O O Si O O Si O Si Si O O O O O O O O Si O O O Si Si O Si Si Hf O O Hf Hf O Hf O O O O O O Hf O Hf O Hf Hf O O Hf Hf O O O O Hf O O Hf O O O O Hf Hf Hf O Hf O O O O O Hf O O O O O Hf O Hf Hf O Hf O O O Hf O Hf O O O O O Hf O O O O Li Ca Li O Li Ca O Li Li O O Li", "tags": "1010001100100101101101001010101101011000111101100110110100011001010110001221222122211212222212121222111211211122111121211121212211112222212111211111111111111", "positions_angstrom": [[5.288, 9.369, 10.97], [5.356, 6.507, 6.045], [5.481, 1.555, 9.404], [4.18, 5.397, 5.884], [1.628, 4.806, 5.812], [1.114, 8.47, 7.979], [4.781, 2.508, 10.505], [4.821, 4.096, 12.616], [8.049, 5.33, 6.256], [6.78, 2.412, 8.709], [0.144, 2.379, 12.623], [6.089, 2.103, 6.193], [2.906, 4.525, 8.108], [2.866, 2.466, 12.435], [0.042, 10.028, 6.18], [8.273, 3.619, 11.708], [6.618, 5.759, 11.729], [6.75, 5.894, 5.451], [3.013, 5.557, 9.405], [5.944, 9.096, 12.362], [1.043, 8.726, 6.387], [5.598, 8.063, 9.906], [2.514, 9.02, 5.827], [9.442, 9.755, 8.513], [0.035, 2.262, 9.456], [4.476, 9.098, 7.731], [3.626, 9.502, 10.924], [7.927, 3.803, 6.765], [1.673, 0.199, 12.261], [8.487, 1.21, 6.962], [8.196, 5.263, 11.559], [1.409, 2.103, 10.325], [0.017, 8.71, 9.137], [1.682, 5.67, 13.545], [3.513, 2.834, 6.171], [1.508, 1.766, 11.898], [9.116, 2.228, 11.997], [0.571, 7.324, 5.726], [4.574, 1.642, 6.544], [4.758, 7.742, 8.565], [4.44, 2.601, 12.09], [9.372, 1.556, 10.527], [5.874, 0.168, 10.112], [5.413, 1.574, 12.848], [0.358, 5.767, 6.165], [9.872, 3.64, 9.143], [0.899, 9.213, 10.383], [5.62, 6.753, 7.627], [9.351, 6.058, 8.691], [1.85, 5.507, 10.43], [8.292, 5.45, 9.894], [4.083, 9.208, 6.15], [4.525, 5.356, 10.228], [2.684, 6.899, 13.379], [9.804, 0.37, 7.384], [9.734, 7.375, 9.538], [4.896, 7.964, 5.426], [0.142, 5.61, 7.786], [4.504, 1.344, 8.149], [6.546, 2.956, 14.8], [4.184, 6.578, 12.666], [0.369, 1.413, 8.089], [4.37, 0.25, 5.726], [4.994, 5.485, 11.784], [9.456, 5.36, 5.43], [1.995, 8.034, 12.419], [3.315, 7.041, 8.731], [2.095, 9.337, 11.473], [6.696, 1.615, 13.861], [8.207, 6.273, 7.577], [3.06, 4.377, 6.485], [7.349, 2.369, 7.173], [6.484, 7.588, 17.071], [10.004, 5.216, 22.518], [6.507, 8.023, 22.574], [8.27, 10.244, 18.402], [1.257, 9.174, 22.143], [10.006, 10.466, 22.519], [8.254, 3.924, 22.147], [4.769, 0.944, 16.825], [1.256, 7.704, 20.752], [1.254, 5.18, 20.56], [3.004, 5.216, 22.514], [6.352, 7.808, 15.194], [6.714, 0.488, 14.992], [3.006, 1.341, 21.044], [8.184, 8.888, 16.856], [8.258, 9.173, 22.147], [6.502, 2.774, 22.574], [6.505, 1.337, 21.049], [1.255, 3.924, 22.142], [8.253, 2.453, 20.761], [7.929, 3.477, 17.36], [3.006, 6.59, 21.044], [8.394, 5.082, 18.423], [4.764, 10.43, 20.561], [6.558, 1.11, 18.792], [3.006, 8.026, 22.569], [4.761, 5.181, 20.562], [4.756, 3.924, 22.144], [2.775, 3.873, 18.272], [2.984, 6.417, 18.865], [1.135, 10.491, 18.425], [8.256, 7.703, 20.758], [9.942, 7.933, 15.122], [10.033, 6.419, 18.927], [8.255, 5.177, 20.564], [2.985, 7.476, 16.736], [10.007, 7.796, 17.042], [3.245, 2.323, 17.002], [4.758, 7.705, 20.756], [10.003, 1.338, 21.047], [4.677, 6.161, 16.806], [10.207, 3.921, 18.422], [1.166, 6.3, 16.779], [6.487, 6.0, 18.81], [8.255, 10.428, 20.564], [6.6, 2.014, 16.658], [6.505, 5.214, 22.521], [3.226, 3.163, 15.33], [8.364, 6.366, 16.926], [5.173, 3.364, 17.466], [1.254, 10.43, 20.56], [9.908, 2.524, 16.991], [10.009, 8.026, 22.57], [4.931, 10.272, 18.464], [4.759, 9.174, 22.145], [1.253, 2.453, 20.753], [1.248, 5.207, 18.461], [4.464, 8.658, 17.392], [1.608, 8.9, 17.248], [10.008, 9.199, 18.577], [6.507, 6.588, 21.048], [4.756, 2.455, 20.755], [10.005, 6.589, 21.046], [6.506, 10.464, 22.523], [3.007, 10.467, 22.513], [8.465, 1.059, 16.809], [3.004, 2.776, 22.568], [6.567, 9.034, 18.68], [4.617, 5.022, 18.396], [3.052, 0.774, 18.885], [10.006, 2.776, 22.571], [9.974, 1.18, 18.932], [1.268, 1.482, 17.011], [1.674, 3.715, 14.473], [10.106, 5.737, 14.584], [6.589, 6.317, 9.617], [9.292, 5.946, 12.441], [8.169, 3.414, 9.689], [7.978, 9.113, 14.529], [3.144, 7.605, 14.767], [4.829, 3.956, 14.769], [5.205, 8.097, 13.79], [10.415, 3.618, 15.496], [8.117, 1.434, 13.0], [0.718, 5.929, 11.753]]}, "structure_after_r2SCAN": {"cell_angstrom": [10.5, 10.5, 28.0], "elements": "Si Si Si O O O O O Si O O O O O O O O O Si O Si O O O Si O O O O O Si O Si O O Si Si O Si Si Si O O O Si O O O Si O O Si O Si Si O O O O O O O O Si O O O Si Si O Si Si Hf O O Hf Hf O Hf O O O O O O Hf O Hf O Hf Hf O O Hf Hf O O O O Hf O O Hf O O O O Hf Hf Hf O Hf O O O O O Hf O O O O O Hf O Hf Hf O Hf O O O Hf O Hf O O O O O Hf O O O O Li Ca Li O Li Ca O Li Li O O Li", "tags": "1010001100100101101101001010101101011000111101100110110100011001010110001221222122211212222212121222111211211122111121211121212211112222212111211111111111111", "positions_angstrom": [[5.314, 9.393, 10.91], [5.356, 6.507, 6.045], [5.488, 1.556, 9.395], [4.18, 5.397, 5.884], [1.628, 4.806, 5.812], [1.114, 8.47, 7.979], [4.778, 2.471, 10.518], [4.892, 4.122, 12.552], [8.049, 5.33, 6.256], [6.78, 2.412, 8.709], [0.151, 2.345, 12.565], [6.089, 2.103, 6.193], [2.906, 4.525, 8.108], [2.88, 2.523, 12.45], [0.042, 10.028, 6.18], [8.301, 3.596, 11.663], [6.7, 5.762, 11.705], [6.75, 5.894, 5.451], [3.079, 5.54, 9.397], [5.97, 9.174, 12.305], [1.043, 8.726, 6.387], [5.618, 8.061, 9.89], [2.514, 9.02, 5.827], [9.442, 9.755, 8.513], [0.096, 2.278, 9.439], [4.476, 9.098, 7.731], [3.653, 9.561, 10.811], [7.927, 3.803, 6.765], [1.748, 0.222, 12.247], [8.487, 1.21, 6.962], [8.26, 5.242, 11.524], [1.469, 2.092, 10.304], [0.017, 8.71, 9.137], [1.851, 5.759, 13.501], [3.513, 2.834, 6.171], [1.551, 1.784, 11.882], [9.151, 2.204, 11.903], [0.571, 7.324, 5.726], [4.574, 1.642, 6.544], [4.758, 7.742, 8.565], [4.459, 2.619, 12.102], [9.414, 1.545, 10.44], [5.936, 0.167, 10.052], [5.406, 1.586, 12.893], [0.358, 5.767, 6.165], [9.95, 3.673, 9.173], [0.89, 9.259, 10.373], [5.62, 6.753, 7.627], [9.351, 6.058, 8.691], [1.982, 5.453, 10.484], [8.317, 5.426, 9.866], [4.083, 9.208, 6.15], [4.644, 5.34, 10.129], [2.848, 6.981, 13.273], [9.804, 0.37, 7.384], [9.741, 7.373, 9.54], [4.896, 7.964, 5.426], [0.142, 5.61, 7.786], [4.504, 1.344, 8.149], [6.8, 3.028, 14.616], [4.296, 6.627, 12.512], [0.369, 1.413, 8.089], [4.37, 0.25, 5.726], [5.083, 5.488, 11.693], [9.456, 5.36, 5.43], [2.088, 8.076, 12.338], [3.315, 7.041, 8.731], [2.141, 9.383, 11.405], [6.789, 1.618, 13.765], [8.207, 6.273, 7.577], [3.06, 4.377, 6.485], [7.349, 2.369, 7.173], [6.861, 7.749, 16.884], [10.398, 5.388, 22.311], [6.901, 8.195, 22.366], [8.657, 10.402, 18.198], [1.651, 9.346, 21.935], [10.4, 10.638, 22.312], [8.649, 4.095, 21.94], [5.107, 1.134, 16.661], [1.65, 7.876, 20.544], [1.648, 5.352, 20.353], [3.398, 5.388, 22.306], [6.759, 7.908, 15.006], [6.944, 0.556, 14.944], [3.4, 1.512, 20.836], [8.569, 9.017, 16.683], [8.652, 9.345, 21.939], [6.897, 2.945, 22.367], [6.899, 1.509, 20.842], [1.649, 4.096, 21.934], [8.647, 2.624, 20.553], [8.306, 3.634, 17.177], [3.4, 6.762, 20.836], [8.793, 5.25, 18.209], [5.158, 10.601, 20.354], [6.94, 1.276, 18.582], [3.401, 8.198, 22.362], [5.155, 5.352, 20.355], [5.15, 4.096, 21.937], [3.166, 4.061, 18.1], [3.369, 6.608, 18.654], [1.527, 10.669, 18.225], [8.65, 7.875, 20.55], [10.314, 8.103, 14.928], [10.416, 6.601, 18.725], [8.649, 5.349, 20.356], [3.363, 7.63, 16.575], [10.422, 7.973, 16.838], [3.604, 2.511, 16.822], [5.152, 7.876, 20.548], [10.397, 1.51, 20.839], [5.051, 6.306, 16.597], [10.594, 4.097, 18.221], [1.55, 6.467, 16.596], [6.888, 6.191, 18.587], [8.649, 10.6, 20.357], [6.964, 2.174, 16.514], [6.899, 5.386, 22.313], [3.573, 3.397, 15.187], [8.805, 6.476, 16.674], [5.558, 3.54, 17.294], [1.648, 10.601, 20.352], [10.278, 2.674, 16.815], [10.403, 8.197, 22.362], [5.298, 10.439, 18.257], [5.153, 9.346, 21.937], [1.647, 2.625, 20.545], [1.63, 5.375, 18.266], [4.87, 8.826, 17.164], [2.008, 9.075, 17.068], [10.4, 9.381, 18.369], [6.901, 6.759, 20.84], [5.15, 2.626, 20.547], [10.399, 6.761, 20.838], [6.9, 10.636, 22.315], [3.401, 10.638, 22.305], [8.846, 1.205, 16.593], [3.398, 2.948, 22.36], [6.946, 9.215, 18.485], [5.002, 5.193, 18.196], [3.434, 0.95, 18.701], [10.4, 2.947, 22.364], [10.356, 1.353, 18.73], [1.652, 1.658, 16.827], [2.014, 3.978, 14.342], [10.252, 5.843, 14.5], [6.624, 6.302, 9.53], [9.394, 5.904, 12.378], [8.218, 3.405, 9.646], [8.343, 9.289, 14.368], [3.43, 7.714, 14.604], [5.179, 4.16, 14.646], [5.42, 8.147, 13.736], [10.763, 3.771, 15.334], [8.131, 1.341, 12.816], [0.817, 5.911, 11.732]]}, "run_times": ["melt and quench of 2 cells with the learned potential PET-MAD, 64 runs (157 atoms): 1,968 to 5,883 s each on 4 vCPUs (AMD EPYC, Intel Xeon).", "r²SCAN relaxation, 127 runs (157 atoms): 94 to 970 s each on 16 vCPUs (AMD EPYC, Intel Xeon).", "HSE06 single point, 4 runs (157 atoms): 369 to 795 s each on 16 vCPUs (AMD EPYC, Intel Xeon)."]}